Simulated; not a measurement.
{"material": "amorphous Sn₅₀In₁₈Si₁₈Ga₁₄ oxide", "family": "amorphous oxide semiconductors", "design": {"base": "Sn", "second": "In", "second_percent": 18, "third": "Ga", "third_percent": 14, "fourth": "Si", "fourth_percent": 18}, "nominal_atomic_percent": {"Ga": 4.93, "In": 6.34, "O": 64.79, "Si": 6.34, "Sn": 17.61}, "method": "The learned potential PET-MAD-S 1.6 cooled 6 melts of about 100 atoms (starting temperature 3200 to 3800 K) at 70 to 84 K/ps, with its pressure corrected to DFT's, to 45% of their starting temperature, and then to 300 K in a few ps. r²SCAN+rVV10 then relaxed each glass's atoms and volume at 0 K. Springs kept the hot anions from pairing. So fast a quench leaves more disorder than a real glass has, and the composition may really crystallise or unmix. VASP then calculated the cells in r²SCAN+rVV10 at one k-point, without spin. A cell counts as relaxed if no force is over 0.15 eV/Å. A learned potential proposes how the ions follow a strain or a field, and directions in which it slides are pinned. That can leave one cell's modulus a fifth too high. The moduli are Voigt's averages, an upper bound. Neighbours are counted within 1.32 times the cation's usual distance to its three nearest anions, and their means are over the cations. The mean bond length averages each kind of bond's median. The formation energy is from the elements' crystals and molecules, whose runs had their own cutoff and k-meshes, with no correction. The electrons' responses are plain r²SCAN's. ε∞ is from our DFT code, by perturbation theory on a 3×3×3 mesh, with the cells as VASP had relaxed them. The ions' part of κ is VASP's, with Born charges from a finite field at one k-point. The spectrum is VASP's, of independent electrons on a 3×3×3 mesh, with the empty bands raised by HSE06's shift. Tauc's line is fitted where α is 30,000 to 200,000 per cm, and no gap is given where it ends well below the cells' lowest transitions. The index is at 633 nm, from our DFT code's ε∞, with that spectrum's dispersion.", "check_against_measurements": {"summary": "Against measurements on dense films and bulk glasses of oxides and oxynitrides, this method's mean error, and its root-mean-square error in a change, were: density 1% low and 5% (45 cases); Young's modulus 18% low and 21% (29 cases); index 1% high and 3% (34 cases); dielectric constant κ 3% low and 37% (76 cases); Tauc gap 13% low and 23% (31 cases, and 1 with no value). Over amorphous materials of all sorts, they were 1% high and 2% for 50 bond lengths, and 1% high and 13% for 53 coordination numbers. No formation energy or thermal conductivity was compared. Those cases had ε∞ from VASP's finite field at one k-point, so the index and κ with our DFT code's ε∞ haven't been compared with measurements.", "properties": {"density": {"bar": "met", "least_change_taken_as_resolved": "12%"}, "Young's modulus": {"bar": "missed, with an error in a change of 21% (23% among films), against a bar of 11% and 64% for predicting no change", "least_change_taken_as_resolved": "26%"}, "refractive index": {"bar": "missed, with an error in a change of 4.1% among films, against a bar of 3.5% and 19% for predicting no change", "least_change_taken_as_resolved": "7%"}, "dielectric constant κ": {"bar": "missed, with an error in a change of 37% (45% among films), against a bar of 15% and 90% for predicting no change", "least_change_taken_as_resolved": "57%"}, "mean bond length": {"bar": "missed, with an error in a change of 2.7% among films, against a bar of 2% and 22% for predicting no change", "least_change_taken_as_resolved": "4%"}, "mean coordination number": {"bar": "missed, with an error in a change of 13% (15% among films), against a bar of 10% and 69% for predicting no change", "least_change_taken_as_resolved": "17%"}}}, "density_g_per_cm3": {"mean": 5.76, "standard_error": 0.07, "cells": 6}, "youngs_modulus_gpa": {"mean": 115.514, "standard_error": 4.616, "cells": 6}, "refractive_index": {"mean": 1.99, "standard_error": 0.017, "cells": 4}, "static_dielectric_constant": {"mean": 12.26, "standard_error": 0.426, "cells": 4}, "tauc_gap_ev": {"mean": 2.764, "standard_error": 0.058, "cells": 4}, "mean_coordination": {"mean": 5.406, "standard_error": 0.063, "cells": 6}, "mean_bond_length_angstrom": {"mean": 2.009, "standard_error": 0.007, "cells": 6}, "formation_energy_ev_per_atom": {"mean": -2.001, "standard_error": 0.009, "cells": 6}, "reuss_lower_bound_on_youngs_modulus_gpa": 108.389, "neighbours": {"Ga": {"O": {"number": 4.8, "median_distance_angstrom": 1.912}}, "In": {"O": {"number": 6.184, "median_distance_angstrom": 2.181}}, "O": {"Ga": {"number": 0.369, "median_distance_angstrom": 1.912}, "In": {"number": 0.603, "median_distance_angstrom": 2.181}, "Si": {"number": 0.397, "median_distance_angstrom": 1.638}, "Sn": {"number": 1.569, "median_distance_angstrom": 2.06}}, "Si": {"O": {"number": 4.079, "median_distance_angstrom": 1.638}}, "Sn": {"O": {"number": 5.774, "median_distance_angstrom": 2.06}}}, "spectrum": {"note": "Near and below the gap it includes the defect states that so fast a quench leaves.", "photon_energy_ev": [1.8, 2.3, 2.8, 3.3, 3.8, 4.3, 4.8, 5.3, 5.8], "epsilon_2": [0.0, 0.002, 0.027, 0.109, 0.366, 0.661, 0.948, 1.187, 1.404]}, "notes_on_the_results": {"remarks": ["HSE06's highest filled and lowest empty levels at Γ, which may be a defect's, lie 2.84, 2.72, 2.41, 2.73 eV apart in the cells. It puts the six levels on each side of the gap 1.15 eV further apart, on average, than r²SCAN does.", "Tauc's line is fitted to the cells' mean r²SCAN spectrum of independent electrons, raised by that much, where α is 30,000 to 200,000 cm⁻¹. α first reaches 10,000 cm⁻¹ at 3.40 eV and 100,000 cm⁻¹ at 4.65 eV.", "The cells' own indices are 1.979, 1.947, 2.010, 2.023, and those cells' mean density is 5.767 g/cm³."]}, "run_times": ["r²SCAN response to a field in our DFT code, 4 runs (97 to 102 atoms): 28 to 36 s each on one H100."]}